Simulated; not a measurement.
{"formula": "PtS", "space_group": "P4_2/mmc", "property": "each d shell's own U and V, and the gap and moments with them", "method": {"name": "linear response for U and V, starting from the crystal as relaxed in r²SCAN", "program": "dft", "settings": {"element": "Pt"}, "run_in": "PBEsol+U+V", "as_run": ["The DFT code calculated U and V by linear response in PBEsol, without spin and with no atom moved, and repeated that until they were self-consistent."], "by_quantity": ["band gap: PBEsol with its own U and V"], "in_general": "U, the repulsion within a d shell, and V, that with the ligands' p shells, come from their occupations' response to shifted levels, self-consistently in PBEsol, on the ground state's structure and magnetic order. A U belongs to its functional and orbitals, here the 2+ ions'. Gaps missed measured ones by 0.7 eV on average. A 3d oxide's valence top can be falsely O p, as in LiCoO₂. The DFT code calculates the states, their responses and each U and V. Our own scripts take means, gaps and orbitals' shares from its outputs, and the middle of any V that it gives only as a range.", "caveats": ["U and V are calculated, but the orbitals on which they act were chosen here partly for giving gaps nearer to some measured ones, perhaps including this crystal's."]}, "notes": ["The DFT code calculated U and V by linear response in PBEsol, without spin and with no atom moved, and repeated that until they were self-consistent."], "values": {"mean_U_by_linear_response_in_eV": 5.94, "mean_V_to_the_ligands_by_linear_response_in_eV": 0.31, "band_gap_by_PBEsol+U+V_in_eV": 1.55, "largest_moment_of_an_atom_by_PBEsol+U+V_in_μB": 0, "d_share_of_the_valence-band_top_by_PBEsol+U+V_in_%": 37}, "structure": {"cell": {"a": 3.495, "c": 6.112}, "sites": [["Pt", "2c", 0, 0.5, 0], ["S", "2e", 0, 0, 0.25]], "relaxed_in": "r²SCAN", "starting_structure": "a measured one from the Crystallography Open Database"}, "notes_on_the_results": {"notes": ["U: Pt 5.94 eV. V: Pt–S 0.31 eV at 2.32 Å.", "Raising the d levels of one Pt atom drives electrons out of its shell at 0.184 per eV with the potential held, and at 0.0889 once the other electrons have responded. U is roughly the difference of those two rates' reciprocals.", "Occupations of the natural d orbitals, out of 1: Pt, 8.77 electrons, 0.96 × 3, 0.94, 0.55 of each spin.", "Band gap: U and V give 1.55 eV, the same U alone gives 1.49 eV, and plain PBEsol gives 0.43 eV.", "Within 0.3 eV of the k-mesh's band edges, the valence band is 52% S p and 37% Pt d, and the conduction band 55% Pt d, 19% S p and 26% other orbitals. Here d is counted on the 2+ ions' orbitals, and the other orbitals are all the rest, such as s bands and the other cations' empty shells."]}, "run_times": {"this_calculation": ["PBEsol+U+V self-consistent Hubbard parameters by DFPT with ground states and bands (4 atoms, 32 k-points, 8-point q-mesh): 69 s on 4 vCPUs (AMD EPYC)."]}}